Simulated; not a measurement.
{"formula": "Cs2HgHfCl6", "space_group": "R-3m", "property": "point defect", "of": {"defect": "Cs vacancy", "site_is_one_of": [["Cs", "6c", 0, 0, 0.1373], ["Cs", "6c", 0, 0, 0.3043]]}, "method": {"name": "r²SCAN+rVV10 supercell at one k-point, searched from several starting structures in PBEsol, corrected for its size, and set against HSE06's band edges", "program": "VASP 6.6.1, with our DFT code for the band edges and the permittivity, and pydefect 0.10.1 for the correction"}, "notes": ["Charges from +3 to −1 were calculated, in a supercell of 60 atoms whose images lie 12.5 Å apart. There, at one mean-value k-point, away from Γ, VASP relaxed 17 defect structures with PBEsol, and then, with r²SCAN+rVV10, the best at each charge that the defect held. A relaxation stops, often at its first step in the second functional, once it is predicted to gain under 4 meV more in the first or 8 meV in the second, and that gain is counted. One that runs out of steps may have up to 50 meV left. The size correction (after Kumagai and Oba) uses a static permittivity taken as 4.1 to 5.0 by axis. In our DFT code's perturbation theory with r²SCAN a polar vibration is too near zero in frequency to fix the permittivity, and that vibration is taken as real and very soft.", "The remaining notes are on the crystal's structure and ground state.", "The gap of a halide in r²SCAN+rVV10 is typically 25 to 35% too narrow, by our tests."], "caution": "Some of these results are doubtful; see the notes after them.", "values": {"stable_charges": null, "transition_levels": null, "formation_energy_with_fermi_level_at_valence_band_top_eV": null, "formation_energy_with_fermi_level_in_mid_gap_eV": null}, "structure": {"cell": {"a": 7.202, "c": 51.951}, "sites": [["Cs", "6c", 0, 0, 0.1373], ["Cs", "6c", 0, 0, 0.3043], ["Hg", "6c", 0, 0, 0.4153], ["Hf", "3a", 0, 0, 0], ["Hf", "3b", 0, 0, 0.5], ["Cl", "18h", 0.1611, 0.8389, 0.0271], ["Cl", "18h", 0.1617, 0.8383, 0.4731]], "relaxed_in": "r²SCAN+rVV10", "starting_structure": "a calculated one from the Alexandria database"}, "ground_state": {"method": "r²SCAN+rVV10", "program": "our DFT code", "energy_above_hull_meV_per_atom": 116, "magnetic_order": "none"}, "notes_on_the_results": {"notes": ["The band edges are HSE06's, by our DFT code, 4.0 eV apart. Aligned by the mean electrostatic potential, HSE06's valence-band top lies 0.17 eV below r²SCAN+rVV10's, and its conduction-band bottom 0.34 eV above r²SCAN+rVV10's, whose gap is 3.44 eV with the supercell's settings. These values leave out spin–orbit coupling, which narrows the ground state's gap by 0.03 eV. Unless it is said below, a deep level stays put while those edges move, so its depth changes by that edge's shift.", "The defect's levels aren't settled, since at a charge of +2 a run didn't finish or didn't settle, and at a charge of +3 and +1 the whole cell rearranged. Started from the same rearrangement, the perfect supercell gains nothing that matters in PBEsol, so the rearrangement is the defect's own, and reaches too far for this cell.", "The study goes on without counting those runs of the defect, so none of the numbers below is settled. That leaves no calculated state at a charge of +3, +2 and +1, though one there may be stable. It may lie far lower, so any formation energy below may be far too high, and any charge beyond those that were calculated is a guess. As the Fermi level rises through the gap, the defect's charge goes from 0 to −1. (0/−1) lies 1.56 eV above the valence-band top and 2.40 eV below the conduction-band bottom: its hole traps itself on a single Hg (one with 6 Cl neighbours). That comes from the closed shell's own orbital, counted from the band edge, which avoids the self-interaction that spreads such a carrier. This level moves with that edge, so HSE06's shift is no part of its depth.", "At a charge of −1, its 9 nearest Cl (at first 3.61 Å away) move about 0.05 Å outwards. At a charge of 0 the defect has the trapped hole. 65% of its orbital is on one Hg, with 16% in all on two Cl nearby. The Hg's 6 bonds to Cl, of 3.51 to 3.64 Å, shorten by between 0.17 and 0.67 Å. The Hg moves 0.25 Å relative to those neighbours.", "Formation energy, not settled: −0.15 eV with the Fermi level in mid-gap (0.27 eV at the valence-band top and −2.13 eV at the conduction-band bottom), under the conditions of growth that favour the defect most, with a chemical potential, counted from the element at 0 K, of −3.85 eV for Cs, in equilibrium with elemental Hg, solid Cs₂HfCl₆ from the Materials Project and solid Hg₃HfCl₆ from our own calculations. Under the conditions that favour it least, it costs 2.18 eV more. Where the energy is below zero, the defect would form until it had moved the Fermi level. These energies put the crystal 116 meV per atom above its competing phases of other formulas, so it is taken as level with them, which narrows the chemical potentials' range or fixes them.", "At a charge of 0 the defect can capture an electron from the conduction-band bottom, which frees 2.40 eV. Its luminescence isn't settled, since its levels aren't, so these numbers are only for information. The atoms then move, by 20.7 amu^½ Å in mass-weighted distance, and give 1.17 eV to phonons, so the emission peaks at 1.23 eV. Of that relaxation, 0.17 eV is the correction for the cell's size, mostly for the ions' polarisation beyond it. The motion and its forces are only those within the cell. By the forces that set off that motion, the phonons' mean energy is 18 meV, and so the Huang–Rhys factor is 64. That makes the band 0.34 eV wide at half its height in the cold, and 0.59 eV at 300 K. The two states' parabolas cross 0.32 eV up, which is the classical barrier to capture without light. Any error in HSE06's gap passes into these energies.", "At a charge of +3, +2 and +1 at least one starting structure didn't settle, or rearranged the whole cell, and is left out. It didn't settle on every site, so a lower one may have been missed.", "These further numbers aren't settled. States at a charge of +3 and +1 aren't counted, since the whole cell rearranged. If they are counted, then by r²SCAN+rVV10's own states, at +3, +1, 0 and −1, without the trapped one, (+3/−1) lies 1.11 eV above the valence-band top, and the uncounted state at a charge of +1 misses being stable by 0.51 eV.", "The remaining notes are on the crystal's structure and ground state.", "The crystal's strongest bonds, judged by their lengths, formed layers before its relaxation, and now form a three-dimensional network."], "on_the_method": {"known_error": "This sort of defect wasn't checked systematically, but donors' levels deeper than 0.1 eV were 0.4 eV from measured ones on average, and anion vacancies' 0.6 eV; formation energies were 0.5 eV off for Schottky and Frenkel pairs, nearly all in halides, and a like calculation of neutral oxygen vacancies was 0.8 eV off."}}, "run_times": {"this_property": ["Our DFT code, r²SCAN single point, 2 runs (20 atoms): 16 s (16 k-points) and 32 s (50 k-points) on 4 vCPUs (Intel Xeon).", "Our DFT code, r²SCAN single point with band energies (20 atoms, 16 k-points, bands at 25 k-points): 18 s on 16 vCPUs (AMD EPYC).", "Our DFT code, r²SCAN single point with band energies, 2 runs (20 atoms): 27 s (16 k-points, bands at 9 k-points) and 31 s (32 k-points, bands at 4 k-points) on 4 vCPUs (Intel Xeon).", "Our DFT code, HSE06 single point (20 atoms, 16 k-points): 3.1 min on 16 vCPUs (Intel Xeon).", "Our DFT code, r²SCAN DFPT Γ-point phonons, permittivity and Born charges with their ground state (20 atoms, 16 k-points, further k-points of its own for the field's response): 47 s on 16 vCPUs (AMD EPYC).", "pydefect, finite-size charge corrections, 25 runs: 1 to 3 s each on 4 vCPUs, summing to 61 s.", "Its runs, timed or not, include those on the perfect crystal, and any on an element, but not those behind its hull of competing phases."]}}